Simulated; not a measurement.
{"formula": "Sr2MgIr3Sb4", "space_group": "P-4m2", "property": "optical response and colour of a metal", "method": {"name": "r²SCAN", "program": "dft", "known_error": "In our tests on 21 metals, its reflectance near 633 nm missed the measured one by 4 percentage points in the median, but by 19 to 28 in copper, TiN and AuAl₂, and in an earlier test by 38 in VN."}, "notes": ["The spectrum is that of independent particles, without local fields or spin–orbit coupling. The free electrons' damping isn't calculated, but taken as 0.1 eV. The transitions between bands are smeared by 0.1 eV, and their lifetimes, which would smooth peaks and dips, are left out.", "A reflectance is a flat surface's at normal incidence, and the colour is that of its mirror reflection in daylight. They and ε are means over polarisations. The film is free-standing and has that mean ε, and the sunlight is AM1.5G. The sphere is far smaller than the wavelength, and a value for a range is a mean over photon energy. The dip is the lowest clear local minimum from 390 to 750 nm, and its place is only rough.", "The lowest plasmon is taken as the first energy at which ε₁ rises through zero with an ε₂ under 2, or under 5 if that zero is sharp. The strongest peak of energy loss can lie far higher. Over 8 eV ε₁ often grazes zero, so the plasmon can be many eV wide, and another zero could have counted. Its energy hasn't been tested against measurement."], "structure": {"cell": {"a": 4.603, "c": 10.919}, "sites": [["Sr", "2g", 0, 0.5, 0.2558], ["Mg", "1a", 0, 0, 0], ["Ir", "1b", 0.5, 0.5, 0], ["Ir", "2g", 0, 0.5, 0.6155], ["Sb", "1c", 0.5, 0.5, 0.5], ["Sb", "1d", 0, 0, 0.5], ["Sb", "2g", 0, 0.5, 0.8578]], "relaxed_in": "r²SCAN", "starting_structure": "a calculated one from the Alexandria database"}, "values": {"unscreened_plasma_energy_of_free_electrons_eV": 4.09, "least_unscreened_plasma_energy_over_polarisations_eV": 3.15, "polarisation_of_plasmon_and_onset": "across c", "lowest_plasmon_eV": 15.24, "interband_onset_eV": null, "reflectance_percent": {"450 nm": 26, "550 nm": 35, "633 nm": 46, "650 nm": 47}, "permittivity_at_633_nm": {"ε1": -2.2, "ε2": 8.2}, "dip_in_reflectance": {"wavelength_nm": 460, "reflectance_percent": 26}, "interband_ε2": {"0.5 eV": 47, "0.75 eV": 33, "1 eV": 27, "1.25 eV": 17, "1.5 eV": 12, "2 eV": 7.7, "3 eV": 7.2, "5 eV": 8.1}, "plasmonic_quality_−ε1/ε2_at_633_nm": 0.27, "colour_CIELAB": {"L*": 67, "a*": 7, "b*": 13, "C*": 14}, "sunlight_absorbed_by_an_opaque_piece_percent": 47, "daylight_through_a_10_nm_film_percent": 52, "width_of_hyperbolic_range_eV": 0.0, "absorption_of_a_small_sphere_in_water_um2_per_um3": {"400 to 700 nm": 23, "700 to 1350 nm": 9.0}, "mean_interband_ε2_from_800_to_2500_nm": 26}, "ground_state": {"method": "r²SCAN", "program": "dft", "energy_above_hull_meV_per_atom": 95, "magnetic_order": "none"}, "notes_on_the_results": {"notes": ["The free electrons' plasma energy is 4.09 eV (4.5 across c and 3.2 along c). The plasmon is given for light polarised across c, where the crystal conducts best. That polarisation's ε₁ first rises through zero at 2.26 eV, but with an ε₂ of 6.4 that is too damped to count as a plasmon. The lowest zero that is sharp, or has little loss, is the plasmon at 15.24 eV.", "Up to 8 eV, the mean ε₂ of the transitions between bands has a local peak of 9.3 at 6.3 eV. For light polarised across c, the ε₂ of the transitions between bands is already over 1 at 0.3 eV, the lowest energy that is looked at, so no onset is given. A clear window, in which it stays under 1 just above the plasmon, is looked for only where the plasmon lies under 5 eV.", "Between 0.5 and 5 eV, a small sphere of it in water absorbs with its most prominent peak at 2.16 eV, where its cross-section for each volume is 28 μm² per μm³ and ε is −0.85 + 6.8i for the polarisation that absorbs most. By 5 eV that cross-section has risen further, to 43. The sphere's plasmon needs ε₁ near −3.5 and a small ε₂.", "From 5.03 eV to 5.54 eV, ε₁ is negative for one polarisation and positive for another, and that is the widest of several such stretches. But to count as hyperbolic it has to be larger in size than ε₂ in both, and no such range is 0.05 eV wide. Within that stretch it comes nearest at 5.40 eV, where ε is 3.8 + 7.7i across c and −0.93 + 6.6i along c."]}, "run_times": {"this_property": ["r²SCAN single point with independent-particle optics (10 atoms, 256 k-points, 128-point k-mesh for the optics, 163 bands, k·p interpolation between the k-points): 88 s on 4 vCPUs (AMD EPYC)."]}}